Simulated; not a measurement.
{"formula": "BaAcAgS3", "space_group": "Cmcm", "property": "phonon spectrum", "method": {"name": "harmonic phonons by finite displacements in r²SCAN+rVV10", "program": "Our DFT code for the forces and phonopy 4.13 for the interpolation, with our own scripts for the force constants and sums", "known_error": "In our tests of r²SCAN, 11 of 136 crystals with a measured structure had an imaginary mode, and in 7 crystals whose lowest mode was at 20i to 73i cm⁻¹, VASP's lay within 9 cm⁻¹ of it."}, "notes": ["The force constants are from frozen waves at 6 distinct wavevectors, on a superlattice that is at least 8 Å across.", "The LO–TO splitting is from Born charges and ε∞ found by perturbation theory in our DFT code with r²SCAN.", "The zone's boundary is listed only where a wave doubles the cell.", "The dispersion's lines are in the reciprocal axes of the conventional cell, and run from Γ up to the wave that doubles the primitive cell. A point with * is interpolated, which is least sure for the lowest branches, and can make a real mode imaginary. At ζ = 0 the longitudinal modes have their shift for that direction. On a superlattice under 10 Å across, a low mode with * can be off by half or more, as one was in our test of HfVGe.", "A negative frequency is an imaginary one.", "Wavevectors q are in the reciprocal axes of the conventional cell. After ≡ comes the shortest equivalent one.", "The vibrations are calculated without spin–orbit coupling, which can shift them with such heavy atoms.", "The remaining notes are on the crystal's structure and ground state.", "r²SCAN+rVV10 puts Cu's and Ag's filled d levels too high, so such a compound's gap is typically 0.6 to 1.1 eV too narrow, and can close."], "caution": "Some of these results are doubtful; see the notes after them.", "values": {"has_imaginary_modes": true, "most_imaginary_frequency_cm-1": -27, "most_imaginary_at": "q = (1, 0, 0) ≡ (0, 1, 0)", "highest_frequency_cm-1": 272, "optical_frequencies_at_gamma_cm-1": [46, 54, 54, 55, 56, 71, 74, 75, 77, 77, 86, 95, 100, 108, 108, 168, 168, 169, 192, 193, 200, 201, 210, 212, 212, 213, 225, 234, 234, 244, 246, 262, 271], "frequencies_at_zone_boundary_cm-1": {"q = (1, 0, 0) ≡ (0, 1, 0)": [-27, 34, 43, 54, 57, 60, 61, 63, 64, 65, 72, 76, 78, 79, 92, 97, 101, 126, 169, 172, 172, 189, 189, 196, 196, 207, 212, 213, 216, 222, 244, 247, 254, 262, 265, 270], "q = (0, 0, 1/2)": [20, 20, 31, 31, 49, 49, 67, 67, 72, 72, 77, 77, 78, 78, 100, 100, 105, 105, 168, 168, 193, 193, 196, 196, 210, 210, 212, 212, 225, 225, 239, 239, 255, 255, 272, 272], "q = (1, 0, 1/2) ≡ (0, 1, 1/2)": [26, 26, 49, 49, 57, 57, 63, 63, 67, 67, 75, 75, 79, 79, 86, 86, 114, 114, 172, 172, 183, 183, 189, 189, 204, 204, 213, 213, 220, 220, 246, 246, 258, 258, 268, 268], "q = (1/2, 1/2, 0)": [44, 47, 56, 57, 67, 68, 70, 73, 74, 77, 79, 82, 87, 93, 105, 107, 109, 124, 173, 180, 187, 188, 198, 199, 213, 216, 220, 222, 224, 232, 234, 236, 244, 252, 258, 265], "q = (1/2, 1/2, 1/2)": [47, 47, 59, 59, 66, 66, 71, 71, 75, 75, 82, 82, 91, 91, 104, 104, 118, 118, 176, 176, 187, 187, 199, 199, 214, 214, 224, 224, 228, 228, 234, 234, 252, 252, 258, 258]}, "dispersion_cm-1": {"(ζ, 0, 0)": {"ζ = 0": [0, 0, 0, 46, 54, 55, 55, 56, 71, 74, 75, 77, 77, 86, 95, 100, 108, 109, 168, 168, 192, 193, 200, 201, 208, 210, 212, 212, 225, 234, 234, 244, 246, 261, 267, 271], "ζ = 1/2*": [44, 47, 56, 57, 67, 67, 71, 72, 75, 75, 79, 82, 85, 96, 99, 107, 118, 120, 173, 179, 187, 189, 197, 200, 212, 216, 220, 221, 226, 231, 233, 233, 246, 255, 256, 265], "ζ = 1": [-27, 34, 43, 54, 57, 60, 61, 63, 64, 65, 72, 76, 78, 79, 92, 97, 101, 126, 169, 172, 172, 189, 189, 196, 196, 207, 212, 213, 216, 222, 244, 247, 254, 262, 265, 270]}, "(0, ζ, 0)": {"ζ = 0": [0, 0, 0, 46, 54, 55, 55, 56, 71, 75, 75, 77, 77, 86, 95, 100, 108, 119, 168, 168, 169, 192, 193, 200, 210, 212, 212, 213, 225, 234, 234, 244, 246, 261, 267, 271], "ζ = 1/2*": [-11, 28, 34, 38, 54, 56, 57, 57, 68, 74, 74, 77, 78, 86, 89, 96, 111, 119, 169, 170, 170, 191, 192, 198, 204, 212, 213, 213, 213, 228, 242, 246, 251, 262, 266, 271], "ζ = 1": [-27, 34, 43, 54, 57, 60, 61, 63, 64, 65, 72, 76, 78, 79, 92, 97, 101, 126, 169, 172, 172, 189, 189, 196, 196, 207, 212, 213, 216, 222, 244, 247, 254, 262, 265, 270]}, "(0, 0, ζ)": {"ζ = 0": [0, 0, 0, 49, 54, 55, 55, 56, 71, 74, 77, 77, 81, 86, 96, 100, 108, 109, 168, 169, 192, 193, 197, 200, 201, 210, 212, 213, 225, 230, 234, 244, 246, 261, 271, 271], "ζ = 1/4*": [7, 16, 26, 40, 44, 54, 62, 63, 70, 75, 77, 77, 80, 83, 97, 101, 105, 107, 168, 168, 192, 193, 196, 197, 205, 212, 212, 213, 223, 231, 234, 242, 249, 260, 271, 272], "ζ = 1/2": [20, 20, 31, 31, 49, 49, 67, 67, 72, 72, 77, 77, 78, 78, 100, 100, 105, 105, 168, 168, 193, 193, 196, 196, 210, 210, 212, 212, 225, 225, 239, 239, 255, 255, 272, 272]}}, "density_of_states": {"bin_width_cm-1": 20, "percent_of_modes": [0, 3, 10, 18, 11, 7, 0, 0, 5, 11, 11, 10, 9, 5], "percent_imaginary": 0.2}, "mean_frequency_cm-1": null, "zero_point_energy_meV_per_atom": null, "vibrational_entropy_J_per_K_mol_atoms": null, "isochoric_heat_capacity_J_per_K_mol_atoms": null}, "structure": {"cell": {"a": 4.309, "b": 13.685, "c": 11.079}, "sites": [["Ag", "4c", 0, 0.4724, 0.25], ["Ba", "4c", 0, 0.7483, 0.25], ["Ac", "4a", 0, 0, 0], ["S", "4c", 0, 0.0808, 0.25], ["S", "8f", 0, 0.3585, 0.069]], "relaxed_in": "r²SCAN+rVV10", "starting_structure": "a calculated one from the Alexandria database"}, "ground_state": {"method": "r²SCAN+rVV10", "program": "our DFT code", "energy_above_hull_meV_per_atom": 9, "magnetic_order": "none"}, "notes_on_the_results": {"notes": ["There are imaginary modes at 1 of the 6 wavevectors that were calculated. The lowest calculated mode is 27i cm⁻¹ at the zone-boundary point q = (1, 0, 0) ≡ (0, 1, 0). It has 46% of its kinetic energy on Ba, 34% on Ac and 14% on S. Ba moves furthest. So the crystal would distort at 0 K, unless zero-point motion prevents it. Heat can make such a structure stable, which harmonic phonons can't show.", "The optical frequencies at Γ are without the shift of the longitudinal modes, which takes none above the highest.", "The sums over the modes don't count as values, since they need every mode to be real. With every imaginary mode, which is 0.2% of all, taken as a real one of the same size, the sums over the zone give a mean frequency of 146 cm⁻¹, a zero-point energy of 27.2 meV per atom, and at 298 K an entropy of 38.6 and a heat capacity of 23.7 J/(K·mol of atoms). The lowest gap in the spectrum runs from 126 to 168 cm⁻¹."]}, "run_times": {"this_property": ["Our DFT code, r²SCAN+rVV10 single point (12 atoms, 96 k-points): 2.7 min on 4 vCPUs (Intel Xeon).", "Our DFT code, r²SCAN+rVV10 single point, 56 runs: from 68 s (12 atoms, 96 k-points) to 6.5 min (24 atoms, 48 k-points) on 16 vCPUs, summing to 3.4 h.", "Our DFT code, r²SCAN DFPT permittivity and Born charges with their ground state (12 atoms, 81 k-points, 288-point k-mesh for the field's response in a reduced basis): 5.6 min on 16 vCPUs (Intel Xeon).", "phonopy, phonon spectrum and thermal properties from given force constants (12 atoms): 5 s on 4 vCPUs (Intel Xeon).", "phonopy, phonon density of states from given force constants (12 atoms): 3 s on 4 vCPUs (Intel Xeon).", "phonopy, phonon dispersion from given force constants (12 atoms): 2 s on 4 vCPUs (Intel Xeon).", "Together these used 56 vCPU-hours."]}}